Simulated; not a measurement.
{"formula": "BaSnS2", "space_group": "Pmc2_1", "property": "relaxed structure and formation energy", "method": {"name": "r²SCAN+rVV10", "program": "dft"}, "notes": ["A learned potential took the relaxation's first steps, and DFT finished it. No distortion of lower symmetry was looked for, except any that an order of spins or orbitals brings, so the crystal may be unstable against one.", "The values with spin–orbit coupling rest on a further run, with no atom moved. All the others leave it out.", "The hull is built from a list of measured and predicted phases of these elements, in the same method. Most of those were relaxed by a learned potential and then loosely by DFT, which in a few left the potential's cell as it was.", "A label such as S1 counts that element's sites, in the structure's order.", "The formation energy is relative to bcc Ba, grey Sn and orthorhombic S₈."], "caution": "Some of these results are doubtful; see the notes after them.", "structure": {"cell": {"a": 4.35, "b": 4.349, "c": 11.775}, "sites": [["Ba", "2a", 0, 0.1915, 0], ["Sn", "2b", 0.5, 0.3751, 0.2358], ["S", "2a", 0, 0.2635, 0.7247], ["S", "2b", 0.5, 0.3103, 0.4439]], "relaxed_in": "r²SCAN+rVV10", "before_relaxation": {"source": "a calculated one from the Open Quantum Materials Database", "space_group": "Pmc2_1", "cell": {"a": 4.371, "b": 4.415, "c": 11.974}, "sites": [["Ba", "2a", 0, 0.1765, 0], ["Sn", "2b", 0.5, 0.3893, 0.2378], ["S", "2a", 0, 0.2468, 0.7273], ["S", "2b", 0.5, 0.3272, 0.4461]]}}, "values": {"formation_energy_eV_per_atom": -1.521, "energy_above_hull_meV_per_atom": 9, "cohesive_energy_eV_per_atom": 4.48, "band_gap_eV": 0.92, "gap_is_direct": false, "least_direct_gap_eV": 1.01, "density_g_per_cm3": 4.77, "volume_Å3_per_atom": 27.84, "magnetic_order": "none", "formation_energy_with_spin_orbit_eV_per_atom": -1.517, "band_gap_with_spin_orbit_eV": 0.91, "least_direct_gap_with_spin_orbit_eV": 0.99, "dimensions_of_bonding": 3, "is_polar": true, "nearest_neighbours_Å": {"Sn–S": 2.47, "Ba–S": 3.14}, "neighbours": {"Ba": "7 S at 3.14 to 3.55 Å", "Sn": "3 S (1 at 2.47 and 2 at 2.69 Å) [SnS₃ trigonal pyramid]", "S1": "2 Sn at 2.69 Å (108° apart) and 3 Ba (1 at 3.26, 1 at 3.30 and 1 at 3.55 Å)", "S2": "1 Sn at 2.47 Å and 4 Ba (2 at 3.14 and 2 at 3.15 Å)"}, "shortest_distances_of_other_pairs_Å": {"Ba–Sn": 3.62}, "lowest_mixture_of_other_formulas": [{"formula": "BaSn2S3", "space_group": "P2_1/m", "share_of_atoms": 0.75, "formation_energy_eV_per_atom": -1.204, "structure_is_from": "the Materials Project"}, {"formula": "BaS", "space_group": "Fm-3m", "share_of_atoms": 0.25, "formation_energy_eV_per_atom": -2.448, "structure_is_from": "the Materials Project"}], "energy_above_that_mixture_meV_per_atom": -6}, "measured": ["Measured on BaSnS2 (monoclinic, P21/c): band gap 2.4 eV.", "Measured on BaSnS2 (monoclinic, P21/c): density 4.6298 g/cm³ (from X-ray cell).", "Measured on BaSnS2 (monoclinic, P21/c): density 4.6298 g/cm³ (X-ray density).", "Measured on BaSnS2 (orthorhombic): density 4.586 g/cm³ (experimental).", "Measured on BaSnS2 (P21/c): volume 28.57 Å³/atom (diffraction)."], "notes_on_the_results": {"notes": ["Through its 7 S, Ba shares faces with 2 Ba, edges with 2 Ba and 2 Sn, and corners with 8 Ba and 6 Sn. Through its 3 S, Sn shares edges with 2 Ba, and corners with 6 Ba and 2 Sn (Sn–S–Sn 108°).", "The crystal lies 9 meV per atom above another structure of this formula, a measured one (COD 2106986) in space group P2_1/c. That structure has a formation energy of −1.530 eV per atom and 28.8 Å³ per atom, and is listed with 16 atoms in its primitive cell. On its own mesh of k-points, that structure's gap is 2.0 eV in r²SCAN+rVV10.", "No moments survive from a start with parallel spins.", "The band gap is indirect, from the zone-boundary point k = (0.5, 0, 0) to the zone-boundary point k = (0, 0.5, 0). The least direct gap lies at the zone-boundary point k = (0, 0.5, 0). Here k is in the reciprocal axes of the conventional cell.", "At its size, the gap in r²SCAN+rVV10 is typically 20 to 40% too narrow, by our tests, and can be under half the real one."], "on_the_method": {"known_error": "On compounds with a large volume per atom in our tests, it missed measured formation enthalpies by 0.06 eV per atom and volumes by 1.7% on average. Its competing phases and elements may have used any of our builds. Put on one zero, their energies agreed within 0.13 meV per atom in nine of ten, but about one magnetic run in fifty ended in another state."}}, "run_times": {"relaxation_and_ground_state": ["The learned potential PET-MAD, first guess at the structure, which DFT may not use (8 atoms): 10 s on 4 vCPUs (AMD EPYC).", "r²SCAN+rVV10 single point, 3 runs (8 atoms): from 10 s (32 k-points) to 31 s (196 k-points) on 4 vCPUs (Intel Xeon), summing to 64 s.", "r²SCAN+rVV10 relaxation (8 atoms, 36 k-points, 7 steps): 21 s on 4 vCPUs (Intel Xeon).", "r²SCAN+rVV10 single point with band energies (8 atoms, 50 k-points, bands at 86 k-points): 5 s on 16 vCPUs (AMD EPYC).", "r²SCAN+rVV10 single point with band energies, 2 runs (8 atoms, 50 k-points): 18 s (bands at 13 k-points) and 29 s (bands at 23 k-points) on 4 vCPUs (Intel Xeon).", "r²SCAN+rVV10+SOC single point with band energies (8 atoms, 32 k-points, bands at 12 k-points): 15 s on 16 vCPUs (Intel Xeon).", "Together these used 15 vCPU-minutes."]}}